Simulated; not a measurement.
{"formula": "CsNa2CuO2", "space_group": "Pnnm", "property": "electric field gradients and quadrupole couplings", "method": {"name": "r²SCAN", "program": "dft", "known_error": "In our tests on 74 crystals, 83 quadrupole couplings of various elements lay typically 10% from the measured ones, and within 25% four times in five, though small ones can be far off."}, "notes": ["The gradients are for atoms at rest. Vzz is the tensor's principal value of largest size. A coupling is the size of eQVzz/h, for the isotope's tabulated quadrupole moment Q (Stone, IAEA, INDC(NDS)-0833, 2021).", "The remaining notes are on the crystal's structure and ground state.", "r²SCAN binds monovalent Cu in oxides too weakly against divalent Cu and the metal, by about 0.1 eV for each Cu atom in our test against measurement. So it makes Cu₂O unstable against CuO and Cu, though the real one is stable.", "r²SCAN puts Cu's and Ag's filled d levels too high, so such a compound's gap is typically 0.8 to 1.5 eV too narrow, and can close."], "values": {"sites": {"Cs": {"Vzz_1e21_V_per_m2": -10.8, "asymmetry": 0.75, "isotope": "133Cs", "quadrupole_coupling_size_MHz": 0.894, "highest_NQR_line_MHz": 0.18}, "Na": {"Vzz_1e21_V_per_m2": 3.03, "asymmetry": 0.25, "isotope": "23Na", "quadrupole_coupling_size_MHz": 7.61, "highest_NQR_line_MHz": 3.85}, "Cu": {"Vzz_1e21_V_per_m2": -10.9, "asymmetry": 0.1, "Vzz_axis": "towards a neighbouring O", "isotope": "63Cu", "quadrupole_coupling_size_MHz": 57.8, "highest_NQR_line_MHz": 28.9}, "O": {"Vzz_1e21_V_per_m2": 5.47, "asymmetry": 0.03, "isotope": "17O", "quadrupole_coupling_size_MHz": 3.39, "highest_NQR_line_MHz": 1.02}}}, "structure": {"cell": {"a": 5.672, "b": 9.599, "c": 4.154}, "sites": [["Cs", "2a", 0, 0, 0], ["Na", "4g", 0.49, 0.219, 0], ["Cu", "2c", 0, 0.5, 0], ["O", "4g", 0.1648, 0.6596, 0]], "relaxed_in": "r²SCAN", "starting_structure": "a calculated one from the Alexandria database"}, "ground_state": {"method": "r²SCAN", "program": "dft", "energy_above_hull_meV_per_atom": 3, "magnetic_order": "none"}, "notes_on_the_results": {"notes": ["Among the atoms of Cu, Vzz lies along 2 different directions.", "By Löwdin's projections, Cu's d orbitals hold 9.56 electrons, and dxy + dx²−y² − (dxz + dyz)/2 − dz² is +0.37, with z along the axis of Vzz. These counts move charge from anions to cations, so they compare only between sites with like neighbours, and to about 0.03 electron. A positive imbalance makes Vzz more positive, but uneven p orbitals, which aren't counted, often outweigh it."]}, "run_times": {"this_property": ["r²SCAN single point with electric field gradients (12 atoms, 168 k-points): 19 s on 4 vCPUs (Intel Xeon).", "r²SCAN single point (12 atoms, 168 k-points): 19 s on 4 vCPUs (Intel Xeon).", "Together these used 2.5 vCPU-minutes."]}}